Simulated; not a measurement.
{"formula": "C18H32CuN2O16", "space_group": "P-1", "property": "orbital make-up of the electronic states", "method": {"name": "r²SCAN+rVV10, with Löwdin's projections of the states", "program": "our DFT code", "known_error": "In our tests on 61 crystals, our DFT code and VASP agreed within 0.05 eV on a centre and 1 point on a share nine times in ten, but another choice of orbitals often changes a share by 10 to 60% of itself, and typically moves a centre by 0.1 eV, or by 0.3 for an early metal's d and 0.7 for a metal's p."}, "notes": ["Our DFT code projects the states on free atoms' orbitals, made orthogonal by Löwdin's method, and our own script averages over energy, so counts and shares are approximate.", "A shell's centre is the mean energy of the middle 80% of its filled states, over all its element's atoms, and its marks are the means around their 10% and 90% points. Its count includes its share of the bonds, so a formally empty shell has one too.", "Energies are from the valence-band top, and states are counted down to −12 eV. A shell may have gaps between its marks, so its centre is a mean and needn't be a level. Weight in a distant band can pull a mark far out, and the centre too.", "The shares of the highest filled and the lowest empty state are means over any states that are degenerate with them. Those within 0.3 eV can differ, since a flatter band nearby can outweigh that state.", "The rest of the states lies in shells that aren't named, such as most elements' outer s, or in no orbital, as between the atoms. Most metals' empty p shells aren't projected on, so their neighbours' counts and shares take in part of that weight.", "The remaining notes are on the crystal's structure and ground state.", "r²SCAN binds monovalent Cu in oxides too weakly against divalent Cu and the metal, by about 0.1 eV for each Cu atom in our test against measurement. So it makes Cu₂O unstable against CuO and Cu, though the real one is stable.", "Without a U, the gap in r²SCAN+rVV10 of a compound with moments on an open d shell can be several times too narrow.", "r²SCAN+rVV10 can choose the wrong magnetic order, or give one to a crystal that really has none."], "caution": "Some of these results are doubtful; see the notes after them.", "values": {"filled_shells": {"N 2p": {"electrons_per_atom": 3.5, "centre_eV": -7.24, "lower_mark_eV": -11.7, "upper_mark_eV": -3.0}, "H 1s": {"electrons_per_atom": 0.5, "centre_eV": -6.46, "lower_mark_eV": -10.1, "upper_mark_eV": -4.0}, "Cu 3d": {"electrons_per_atom": 9.2, "centre_eV": -1.88, "lower_mark_eV": -4.4, "upper_mark_eV": -0.4}, "C 2p": {"electrons_per_atom": 2.5, "centre_eV": -5.74, "lower_mark_eV": -9.8, "upper_mark_eV": -2.4}, "O 2p": {"electrons_per_atom": 4.9, "centre_eV": -4.06, "lower_mark_eV": -8.1, "upper_mark_eV": -1.4}}, "shares_within_0.3_eV_of_the_valence_band_top_percent": {"Cu 3d": 68, "O 2p": 28, "C 2p": 1, "the rest": 3}, "shares_within_0.3_eV_of_the_conduction_band_bottom_percent": {"Cu 3d": 66, "O 2p": 25, "C 2p": 4, "the rest": 5}, "shares_of_the_highest_filled_state_percent": {"Cu 3d": 68, "O 2p": 28, "C 2p": 1, "the rest": 3}, "shares_of_the_lowest_empty_state_percent": {"Cu 3d": 66, "O 2p": 24, "C 2p": 3, "H 1s": 1, "the rest": 6}, "other_spins_edge_below_the_valence_band_top_eV": 0.4, "other_spins_edge_above_the_conduction_band_bottom_eV": 0.68, "top_and_bottom_have_opposite_spins": false}, "structure": {"cell": {"a": 6.489, "b": 9.081, "c": 10.789, "alpha": 111.63, "beta": 98.95, "gamma": 94.76}, "sites": [["N", "2i", 0.2695, 0.3221, 0.613], ["H", "2i", 0.0121, 0.2407, 0.881], ["H", "2i", 0.0255, 0.0253, 0.3724], ["H", "2i", 0.1494, 0.2873, 0.0266], ["H", "2i", 0.1888, 0.5962, 0.2052], ["H", "2i", 0.2359, 0.6107, 0.8824], ["H", "2i", 0.2328, 0.596, 0.4236], ["H", "2i", 0.2475, 0.0257, 0.4926], ["H", "2i", 0.2976, 0.2467, 0.667], ["H", "2i", 0.3274, 0.8849, 0.9466], ["H", "2i", 0.2757, 0.0314, 0.3332], ["H", "2i", 0.3155, 0.1714, 0.8318], ["H", "2i", 0.3224, 0.4258, 0.8651], ["H", "2i", 0.3269, 0.7504, 0.2122], ["H", "2i", 0.3715, 0.0329, 0.7065], ["H", "2i", 0.38, 0.0135, 0.0988], ["H", "2i", 0.5034, 0.5959, 0.8844], ["Cu", "1a", 0, 0, 0], ["C", "2i", 0.1368, 0.2894, 0.2514], ["C", "2i", 0.192, 0.0732, 0.4165], ["C", "2i", 0.1991, 0.3513, 0.404], ["C", "2i", 0.2188, 0.251, 0.4758], ["C", "2i", 0.242, 0.5159, 0.4774], ["C", "2i", 0.2963, 0.584, 0.6186], ["C", "2i", 0.3046, 0.4816, 0.6885], ["C", "2i", 0.3445, 0.5299, 0.8388], ["C", "2i", 0.3536, 0.7639, 0.6871], ["O", "2i", 0.0588, 0.1426, 0.1923], ["O", "2i", 0.135, 0.2143, 0.9308], ["O", "2i", 0.1631, 0.3864, 0.1955], ["O", "2i", 0.1853, 0.7062, 0.2137], ["O", "2i", 0.2709, 0.9266, 0.0305], ["O", "2i", 0.3155, 0.8415, 0.6139], ["O", "2i", 0.3954, 0.1516, 0.7577], ["O", "2i", 0.444, 0.8216, 0.8113]], "relaxed_in": "r²SCAN+rVV10", "starting_structure": "a measured one from the Crystallography Open Database"}, "ground_state": {"method": "r²SCAN+rVV10", "program": "our DFT code", "energy_above_hull_meV_per_atom": 119, "magnetic_order": "ferromagnetic", "kind_of_order_is_decided_in_this_method": false}, "notes_on_the_results": {"notes": ["What a shell has below the lowest energy that is counted, as in the 2s bands of N, O and F, is left out, so its count can be short. That limit may run through a band here, so the marks and centres of N 2p and H 1s may depend on it.", "The remaining notes are on the crystal's structure and ground state.", "Its volume ends 7% smaller than in the measured structure from which it began. The calculation leaves out thermal and zero-point expansion.", "The magnetic order is undecided, since the lowest states are too close to rank with confidence."]}, "run_times": {"this_property": ["Our DFT code, r²SCAN+rVV10 single point with density of states (69 atoms, 36 k-points, 378-point k-mesh for the density of states, spin-polarised): 12 min on 16 vCPUs (Intel Xeon)."]}}